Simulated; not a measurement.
{"formula": "RhPtAs", "space_group": "F-43m", "property": "band gap", "method": {"name": "HSE06, without phonons or spin–orbit coupling", "program": "dft", "known_error": "In our tests HSE06 closed several narrow gaps, of up to 0.3 eV, and an optical one of 0.75 eV. A zero can also be false where the real crystal has a lower symmetry."}, "values": {"band_gap_eV": 0.0, "band_gap_with_spin_orbit_eV": null}, "structure": {"cell": {"a": 5.783}, "sites": [["Rh", "4a", 0, 0, 0], ["Pt", "4b", 0.5, 0.5, 0.5], ["As", "4c", 0.25, 0.25, 0.25]], "relaxed_in": "r²SCAN", "starting_structure": "a calculated one from the Open Quantum Materials Database"}, "ground_state": {"method": "r²SCAN", "program": "dft", "energy_above_hull_meV_per_atom": 85, "band_gap_eV": 0.0, "band_gap_with_spin_orbit_eV": 0.0, "magnetic_order": "none"}, "notes_on_the_results": {"notes": ["HSE06 with spin–orbit coupling wasn't run, since so plain a metal would have no gap with it either."]}, "run_times": {"this_property": ["HSE06 single point with band energies (3 atoms, 7×7×7 k-mesh, bands at 3 k-points): 11 s on 16 vCPUs (AMD EPYC)."]}}